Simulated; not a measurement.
{"formula": "SrCa2Ag2Al7", "space_group": "R-3m", "property": "surface energy and work function", "of": {"face": "(1 0 -1 1)", "terminations": ["Ca, with Al at 0.32 Å beneath it as cut", "Ag, with 2 Al at 0.38 Å beneath it as cut"]}, "method": {"name": "r²SCAN on a slab", "program": "dft", "known_error": "In our r²SCAN tests, work functions were 0.2 eV too low on average and up to 0.7 (37 faces of 16 crystals), and five elements' mean surface energies within 21% of measurement; compounds' are untested."}, "notes": ["The surface stress is rough: in our test on one face of a metal, it went from 0.8 to 1.9 N/m with the mesh and the thickness.", "The slab's two sides differ, so its energy and stress are their means, and any pair of numbers is in the order of the terminations.", "The slab is bare and stoichiometric. A learned potential (PET-OMat) chose its cut and starting positions, from which r²SCAN relaxed it, with its middle held. A reconstruction may have been missed, and no other thickness was tried."], "structure": {"cell": {"a": 5.657, "c": 26.843}, "sites": [["Sr", "3a", 0, 0, 0], ["Ca", "6c", 0, 0, 0.1435], ["Ag", "6c", 0, 0, 0.3358], ["Al", "3b", 0, 0, 0.5], ["Al", "18h", 0.1636, 0.8364, 0.2509]], "relaxed_in": "r²SCAN", "starting_structure": "a calculated one from the Open Quantum Materials Database", "slab": {"atoms": 36, "thickness_A": 14.5, "surface_cell": {"a": 5.66, "b": 9.53, "gamma": 107.3}}}, "values": {"mean_surface_energy_J_per_m2": 0.98, "work_function_eV": [2.9, 4.28], "mean_tensile_surface_stress_averaged_over_directions_N_per_m": 1.0, "outer_atoms_move_out_from_slab_middle_A": [{"Ca": -0.02}, {"Ag": -0.17}]}, "ground_state": {"method": "r²SCAN", "program": "dft", "energy_above_hull_meV_per_atom": 0, "magnetic_order": "none"}, "notes_on_the_results": {"notes": ["The cut breaks 17.5 Ca–Al (3.27 to 3.32 Å), 9.7 Al–Al (2.78 to 2.88 Å), 7.8 Sr–Al (3.59 Å), 5.8 Sr–Ag (3.27 Å), 3.9 Ag–Al (2.72 to 2.79 Å), 1.9 Ag–Ag (3.27 Å) and 1.9 Ca–Ca (3.49 Å) bonds per nm², for the two new faces together.", "Another cut of this face gives 0.99 J/m²."]}, "run_times": {"this_property": ["The learned potential PET-OMat, first guess at the structure, which DFT may not use (12 atoms): 14 s on 4 vCPUs (AMD EPYC).", "The learned potential PET-OMat, screening and relaxations of candidate slabs, 3 runs (at most 112 atoms): from 42 s (1 face) to 2.5 min (12 faces) on 16 vCPUs, summing to 4.1 min.", "r²SCAN relaxation in a fixed cell, 5 runs (cell with vacuum): from 27 s (36 atoms, 28 k-points, 4 steps) to 82 s (36 atoms, 28 k-points, 10 steps) on 16 vCPUs, summing to 4.4 min.", "r²SCAN single point, 10 runs: from 20 s (24 atoms, 100 k-points, cell with vacuum) to 2.2 min (48 atoms, 60 k-points, cell with vacuum) on 16 vCPUs, summing to 11 min.", "Together these used 5.1 vCPU-hours.", "These runs were for 5 cuts of its faces together."]}}